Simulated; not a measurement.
{"step": "IrCl3* → IrCl2* + Cl*", "covered_by": "CH3*, 8 in the cell, or 7.8 a nm²", "face": "Ir(111)", "about": "Part of a network of reactions for the thermal atomic layer deposition of Ir on itself. The slab was cut from the crystal at rev-vdW-DF2's lattice (a = 3.859 Å), and is 11.1 Å thick, with its lowest 67% of atoms held. In rev-vdW-DF2's tests of this slab with Cl, CO and an adatom, a finer k-mesh than the energies' moved an energy of adsorption by up to 0.02 eV (1.0%), a wider cell (where the site was the same) by 0.05 eV (2.3%), and more held layers by 0.06 eV (2.9%), where the percentages are of those energies' mean size.", "method": "Plane-wave PAW DFT in our DFT code. rev-vdW-DF2 made the structures and vibrations, from starts that learned potentials proposed, and r²SCAN+rVV10, optB88-vdW and RPBE are single points on those structures. optB88-vdW is close kin to rev-vdW-DF2, so their agreement shows little. RPBE has no dispersion, so it binds large fragments too weakly, to the slab and to each other. A star marks what is adsorbed. Energies are electronic, with no zero-point energy unless they say so. PET-MAD ran with D3 dispersion. The slab is Ir96, with its lowest 64 atoms held, in a cell of 1.03 nm² by 27.5 Å, with a dipole correction. Its k-mesh is 2×2 shifted for structures and 3×3 shifted for energies, which are extrapolated from a Gaussian smearing of 0.2 eV. Each energy had a search for lower electronic states. rev-vdW-DF2's also tested for a magnet, and the other methods have spin only where it found one. In a bond or a structure the slab's atoms are marked (s) and the layer's (l), and z is from the slab's highest atom under the layer alone. Atoms count as bonded within 1.22 times the sum of their covalent radii plus 0.1 Å, and hollows of different stacking aren't told apart. Wavenumbers are with the slab held still, so by the reduced mass the stretch of a bond to one of its atoms is too low, by up to about half where that atom is much the lighter. The layer is held still too, so the stretch of a heavy atom's bond to one of its light atoms can be several times too low. The layer's copies are spectators, and whatever the equation names is added to them. Every structure has that same count, which stay whole on the slab but are arranged anew, and its energy is taken against the layer alone, as its own search arranged it, which needn't be the lowest way. What is added can squeeze the spectators into the rest of a small cell, which can cost more than on a wide face at this coverage. Only a metal atom that is added, bare or in a complex, may bond to spectators, and not if one of its ligands is their like. Any other bond to one counts as another species, and so as another step. Whether such a layer would form, or last at a process's temperature, isn't tested here. Each reactant and product is at its lowest found, in a cell of its own with the whole layer. But IrCl3* was sought by landing the free molecule, so a lower form may lie behind a barrier. A path may pass through such a form, and the values still count from the given one.", "the_layer_alone_in_rev-vdW-DF2": {"copies_by_their_bonds": {"C to 1 Ir": 8}}, "search": "The learned potential PET-MAD began 18 scans and 40 guesses with the bonds half made, tried tops in 64 further arrangements of the spectators, and refined the lowest. DFT tried 3 of its lowest paths, and a lower one may exist. Moves between sites, of the spectators too, are taken to be faster than the step.", "known_errors": ["Against 15 barriers of small molecules on Ru, Rh, Ir and NiAl, derived from measurements (three are those of functionals that match molecular beams, one of them RPBE), the mean absolute error was 0.41 eV (46% of the mean size) in rev-vdW-DF2, 0.50 (55%) in r²SCAN+rVV10, 0.35 (39%) in optB88-vdW and 0.16 (18%) in RPBE. On average rev-vdW-DF2 put the 7 from the gas 0.56 eV (77%) too low, the 5 splittings on the surface 0.29 eV (31%) too low and the 3 recombinations 0.28 eV (22%) too high. In rev-vdW-DF2, 29 differences between them of over 0.2 eV (0.87 on average) were 58% off, and 86% had the right sign. So rev-vdW-DF2 missed our pass mark (0.2 eV and 25%, with differences under 50% off and 85% right in sign). RPBE met it. Trends between faces are barely tested. No measured case had a halogen, a precursor or a large ligand, or was on Mo or a silicide.", "In all 26 whole reactions that were checked against tabulated enthalpies (of metal halides, carbonyls and RuO₄), all four methods put the way from the gaseous precursor to the film too far uphill, by a mean 1.6 to 1.9 eV a molecule (47% to 57% of the mean size). Their spread doesn't show this error, and how it's shared among the steps is unknown.", "That check is of clean faces. Among spectators only two values were checked, water's binding among O on Ru and CO's barrier to burning among O on Rh (with 0.44 of a layer, against the measured 0.5), and the mean absolute error was 0.18 eV (20% of the mean size) in rev-vdW-DF2, 0.33 (37%) in r²SCAN+rVV10, 0.18 (21%) in optB88-vdW and 0.27 (30%) in RPBE. These are too few for a pass.", "A lower arrangement may exist. A fragment that is no step's reactant has seldom had such a start.", "Of 161 random states and tops on covered faces, a search twice as long from another seed found one lower by over 0.1 eV for 29 (18%), by 1.12 eV at most, and only a higher one for 25. It found one for 1 of the 2 that had none.", "In 14 random cases with no spin in the narrower cells, VASP's r²SCAN+rVV10 gave the saddles' heights over their two ends within 0.008 eV of this program's on average (1.0% of their mean size), and 0.04 eV at worst."], "outcome": "The top is a saddle that was converged on DFT's forces, with a negative curvature along its mode. DFT relaxations from its two sides gave the structures before and after it. Those could stop at 0.05 eV/Å, so either may be a shelf and no true minimum.", "top_above_the_reactants_eV": {"covered": {"rev-vdW-DF2": 0.72, "r²SCAN+rVV10": 0.92, "optB88-vdW": 0.5, "RPBE": 0.53, "range": "0.42 eV, 63% of their mean size (0.42 eV without RPBE)"}, "clean": {"rev-vdW-DF2": 0.32, "r²SCAN+rVV10": 0.34, "optB88-vdW": 0.36, "RPBE": 0.43}}, "top_above_the_free_molecule_eV": {"covered": {"rev-vdW-DF2": -1.63, "r²SCAN+rVV10": -1.93, "optB88-vdW": -1.44, "RPBE": 1.06, "range": "2.99 eV, 197% of their mean size (0.49 eV without RPBE)", "signs": "differ, but only by RPBE's"}, "clean": {"rev-vdW-DF2": -4.34, "r²SCAN+rVV10": -4.66, "optB88-vdW": -4.21, "RPBE": -2.62}}, "rise_of_the_top_from_the_clean_face_eV": {"rev-vdW-DF2": 2.71, "r²SCAN+rVV10": 2.73, "optB88-vdW": 2.77, "RPBE": 3.69, "range": "0.98 eV, 33% of their mean size (0.06 eV without RPBE)", "signs": "agree"}, "entrance": "PET-MAD pressed the molecule through the layer onto the slab and lifted it off in several ways, and DFT relaxed only the highest point of the lowest one or two, with the height of its centre held and springs that keep its bonds from stretching far, which can raise it. A point whose layer then moved by over 0.8 Å is passed over, so the easiest way in may be lower. It lay 4.3 Å from the slab, and at -0.39 eV against the free molecule in rev-vdW-DF2. So no clear barrier over the gas was seen, but the potential may hide one further in. The layer moved by up to 0.8 Å in that relaxation, so a point further in may lie higher.", "rates": {"about": "By transition-state theory, at kT/h over the highest in free energy of the top and the two sides, with no tunnelling, diffusion or count of equivalent paths. Where two fragments meet, a constant is per site, and is to be multiplied by both coverages. The adsorbate's atoms vibrate harmonically on a rigid slab, with imaginary modes and those under 50 cm⁻¹ raised to that, which understates the entropy of what is loosely bound. They leave out the layer's own vibrations and the entropy of its arrangements. The products apart have no energy here, so no rise to them is counted.", "°C": [200, 300, 400], "forward": {"rev-vdW-DF2_zero_point_change_to_the_top_eV": -0.03, "rev-vdW-DF2_prefactor_over_the_top_at_300_°C_per_s": "9.6e+12", "log10_rate_constant_per_s": {"rev-vdW-DF2": [5.6, 6.9, 7.8], "r²SCAN+rVV10": [3.4, 5.1, 6.3], "optB88-vdW": [7.9, 8.8, 9.5], "RPBE": [7.6, 8.5, 9.2], "range": [4.5, 3.7, 3.2], "range_without_RPBE": [4.5, 3.7, 3.2]}}, "from_the_gas": {"about": "Of an ideal gas that is trapped at every collision, and then either leaves or takes this step, on 15 sites a nm². It assumes a free way to where the path begins, which may be a ready hole in the layer, so the real chance may be orders of magnitude lower.", "collisions_per_site_and_s_at_10_Pa": [4700.0, 4200.0, 3900.0], "log10_chance_per_collision_if_the_way_in_is_free": {"rev-vdW-DF2": [0.0, 0.0, 0.0], "r²SCAN+rVV10": [0.0, 0.0, 0.0], "optB88-vdW": [0.0, 0.0, 0.0], "RPBE": [-18.4, -16.2, -14.6], "range": [18.4, 16.2, 14.6], "range_without_RPBE": [0.0, 0.0, 0.0]}}}, "in_rev-vdW-DF2": {"apart": {"IrCl3*": "Ir to 3 Ir; Cl to 1 Ir (×2)"}, "along_the_path": {"before": {"eV_against_the_top_on_the_structures_mesh": -0.64, "parting_Ir1–Cl4_Å": 2.31, "bonded": "Ir to 3 Ir; Cl to 1 Ir (×2)"}, "top": {"eV_against_the_top_on_the_structures_mesh": 0.0, "parting_Ir1–Cl4_Å": 2.81, "bonded": "Ir to 3 Ir; Cl to 2 Ir"}, "after": {"eV_against_the_top_on_the_structures_mesh": -0.2, "parting_Ir1–Cl4_Å": 3.63, "bonded": "Ir to 3 Ir; Cl to 2 Ir"}}, "at_the_top": {"bonds_to_the_slab_Å": {"Ir1–Ir(s)": [2.54, 2.54, 2.95], "Cl4–Ir(s)": [2.41, 2.51]}, "own_bonds_Å": {"Ir1–Cl2": 2.31, "Ir1–Cl3": 2.26}, "bader_charge_e": -0.62, "bader_charges_e": {"Ir1": 0.45, "Cl2": -0.39, "Cl3": -0.34, "Cl4": -0.33}, "work_function_eV": {"the_layer_alone": 4.86, "with_it": 5.61}, "wavenumbers_cm-1": "77i 58 62 91 101 137 159 166 189 257 302 357", "to_the_nearest_spectators_Å": ["Cl3–H(l) 2.32", "Cl3–H(l) 2.33", "Cl3–H(l) 2.37"], "structure_Å": "Ir1 0.00 0.00 2.02; Cl2 0.78 -0.44 4.15; Cl3 -1.87 0.58 3.15; Cl4 2.80 -0.22 1.89; Ir(s) 0.81 1.04 -0.14; Ir(s) -1.85 0.98 -0.06; Ir(s) -0.54 -1.34 -0.07; Ir(s) 2.23 -1.36 -0.15; Ir(s) 3.59 0.99 -0.15; H(l) -3.03 2.47 2.46; H(l) -3.13 -1.29 2.57; H(l) -4.15 0.88 2.58"}}, "notes": ["In RPBE the reactant lies above the free molecule at this structure, so barriers and rates from that state mean little there."], "doubts": ["Some of these results are doubtful; see the notes after them."], "notes_on_the_results": {"doubts": ["On PET-MAD 82 of 112 starts of IrCl3* on the clean face broke up, so it may split as it lands. Its state is only the lowest that stayed whole."]}, "run_times": ["a search for a fragment's layers with the learned potential PET-MAD (152 atoms): 4,405 s on 16 vCPUs (AMD EPYC).", "anneals by molecular dynamics, and relaxations with a learned potential, and not DFT (128 atoms): 128 s on one shared H100.", "relaxations with a learned potential, and not DFT (128 atoms): 1 s on one shared H100.", "rev-vdW-DF2 relaxation of a slab in our DFT code, 4 runs (128 atoms): 72 to 165 s each on 16 vCPUs (AMD EPYC).", "rev-vdW-DF2 single point on a slab in our DFT code, with a search for lower electronic states, 3 runs (128 to 132 atoms): 56 to 923 s each on 16 vCPUs (AMD EPYC, Intel Xeon).", "a search for a fragment's poses with the learned potential PET-MAD (100 atoms): 907 s on 16 vCPUs (AMD EPYC).", "a search for a step's saddles with the learned potential PET-MAD, 2 runs (100 to 132 atoms): 814 to 1,546 s each on 16 vCPUs (AMD EPYC).", "a search for a fragment's poses among spectators with the learned potential PET-MAD (132 atoms): 1,160 s on 16 vCPUs (AMD EPYC).", "rev-vdW-DF2 search for a saddle and its ends in our DFT code, with the learned potential PET-MAD choosing the steps (132 atoms): 2,975 s on 16 vCPUs (Intel Xeon).", "r²SCAN+rVV10 single point on a slab in our DFT code, with a search for lower electronic states, 2 runs (128 to 132 atoms): 213 to 938 s each on 16 vCPUs (AMD EPYC, Intel Xeon).", "optB88-vdW single point on a slab in our DFT code, with a search for lower electronic states, 2 runs (128 to 132 atoms): 77 to 159 s each on 16 vCPUs (AMD EPYC, Intel Xeon).", "RPBE single point on a slab in our DFT code, with a search for lower electronic states, 2 runs (128 to 132 atoms): 59 to 89 s each on 16 vCPUs (AMD EPYC).", "rev-vdW-DF2 force constants of an adsorbate by finite differences in our DFT code (132 atoms): 1,241 s on 16 vCPUs (Intel Xeon)."]}